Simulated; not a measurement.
{"formula": "CsDyBeSe3", "space_group": "P2_1/m", "property": "orbital make-up of the electronic states", "method": {"name": "r²SCAN+rVV10, with Löwdin's projections of the states", "program": "our DFT code", "known_error": "In our tests on 61 crystals, our DFT code and VASP agreed within 0.05 eV on a centre and 1 point on a share nine times in ten, but another choice of orbitals often changes a share by 10 to 60% of itself, and typically moves a centre by 0.1 eV, or by 0.3 for an early metal's d and 0.7 for a metal's p."}, "notes": ["Our DFT code projects the states on free atoms' orbitals, made orthogonal by Löwdin's method, and our own script averages over energy, so counts and shares are approximate.", "A shell's centre is the mean energy of the middle 80% of its filled states, over all its element's atoms, and its marks are the means around their 10% and 90% points. Its count includes its share of the bonds, so a formally empty shell has one too.", "Energies are from the valence-band top, and states are counted down to −17 eV. A shell may have gaps between its marks, so its centre is a mean and needn't be a level. Weight in a distant band can pull a mark far out, and the centre too.", "The shares of the highest filled and the lowest empty state are means over any states that are degenerate with them. Those within 0.3 eV can differ, since a flatter band nearby can outweigh that state.", "The rest of the states lies in shells that aren't named, such as most elements' outer s, or in no orbital, as between the atoms. Most metals' empty p shells aren't projected on, so their neighbours' counts and shares take in part of that weight.", "The empty d shell of Cs isn't projected on, so the other atoms' shares take in part of that weight.", "The d shell of Dy is wide enough to take in part of the neighbours' states, so its weight in the filled states can be too high.", "These states are calculated without spin–orbit coupling, which would split Cs 5p and Se 4p.", "The remaining notes are on the crystal's structure and ground state.", "Dy is calculated as trivalent, with its 4f electrons held in the core, so their moment and levels are left out. Its PAW file is pslibrary's, regenerated with an added f projector that was set by agreement with VASP.", "The gap in r²SCAN+rVV10 is usually too narrow, but the 4f levels that are left out, above all Pr's and Tb's, can really lie inside a wide gap, and make the real one narrower still."], "values": {"filled_shells": {"Cs 5p": {"electrons_per_atom": 6.0, "centre_eV": -8.07, "lower_mark_eV": -8.5, "upper_mark_eV": -7.8}, "Dy 5d": {"electrons_per_atom": 1.8, "centre_eV": null, "lower_mark_eV": null, "upper_mark_eV": -1.1}, "Se 4p": {"electrons_per_atom": 4.7, "centre_eV": -1.83, "lower_mark_eV": -3.8, "upper_mark_eV": -0.6}}, "shares_within_0.3_eV_of_the_valence_band_top_percent": {"Se 4p": 94, "Dy 5d": 4, "the rest": 2}, "shares_within_0.3_eV_of_the_conduction_band_bottom_percent": {"Dy 5d": 68, "Se 4p": 11, "the rest": 22}, "shares_of_the_highest_filled_state_percent": {"Se 4p": 96, "Dy 5d": 2, "the rest": 1}, "shares_of_the_lowest_empty_state_percent": {"Dy 5d": 65, "Se 4p": 8, "the rest": 27}}, "structure": {"cell": {"a": 9.788, "b": 4.011, "c": 9.72, "beta": 112.39}, "sites": [["Cs", "2e", 0.2153, 0.25, 0.2465], ["Dy", "2e", 0.6703, 0.25, 0.1417], ["Be", "2e", 0.0761, 0.25, 0.6084], ["Se", "2e", 0.1202, 0.25, 0.8477], ["Se", "2e", 0.521, 0.25, 0.8312], ["Se", "2e", 0.8342, 0.25, 0.4626]], "relaxed_in": "r²SCAN+rVV10", "starting_structure": "a calculated one from the Alexandria database"}, "ground_state": {"method": "r²SCAN+rVV10", "program": "our DFT code", "energy_above_hull_meV_per_atom": 38, "magnetic_order_without_4f_moments": "none"}, "notes_on_the_results": {"notes": ["Part of Dy 5d lies far down, among the s bands, which pull its lower mark down to −11.0 eV, and can pull its centre too, which comes out at −2.86 eV, so neither is given as a value.", "The highest energy at which Cs 5p holds most of the states is −7.63 eV, and the next band begins 2.80 eV above that."]}, "run_times": {"this_property": ["Our DFT code, r²SCAN+rVV10 single point with density of states (12 atoms, 54 k-points, 588-point k-mesh for the density of states): 48 s on 16 vCPUs (Intel Xeon)."]}}